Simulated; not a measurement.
{"fragment": "Pt(CH3)(cod)", "formula": "PtC9H15", "abbreviations": {"cod": "1,5-cyclooctadiene, C8H12"}, "face": "PtSi(011)", "about": "Part of a network of reactions for the thermal atomic layer deposition of PtSi on itself. The slab was cut from the crystal at rev-vdW-DF2's lattice (a = 5.657, b = 3.626, c = 5.967 Å), and is 8.2 Å thick, with its lowest 50% of atoms held and Si outermost. In rev-vdW-DF2 it had the lowest surface energy of 37 endings of 9 low-index faces that aren't polar, each in its smallest cell, at chemical potentials midway between those of the film's equilibria with its two neighbouring solids. In rev-vdW-DF2's tests of this slab with Cl, CO and an adatom, a finer k-mesh than the energies' moved an energy of adsorption by up to 0.02 eV (1.4%), and more held layers by 0.11 eV (9.7%), where the percentages are of those energies' mean size.", "method": "Plane-wave PAW DFT. rev-vdW-DF2 made the structures and vibrations, from starts that learned potentials proposed, and r²SCAN+rVV10, optB88-vdW and RPBE are single points on those structures. optB88-vdW is close kin to rev-vdW-DF2, so their agreement shows little, and RPBE has no dispersion, so it binds large fragments too weakly. A star marks what is adsorbed. Each fragment is alone in its cell on a clean face, where a film that grows is crowded and rough. Energies are electronic, with no zero-point energy unless they say so. The slab is Pt48Si48, with its lowest 48 atoms held, in a cell of 1.58 nm² by 27.5 Å, with a dipole correction. Its k-mesh is 2×2 shifted for structures and 2×2 shifted for energies, which are extrapolated from a Gaussian smearing of 0.2 eV. Each energy had a search for lower electronic states. rev-vdW-DF2's also tested for a magnet, and the other methods have spin only where it found one. Free molecules and solids were relaxed in rev-vdW-DF2 too, in cells and meshes of their own, and each method has one cutoff for them and the slab. Atoms count as bonded within 1.22 times the sum of their covalent radii plus 0.1 Å, and hollows of different stacking aren't told apart. Wavenumbers are with the slab held still, so by the reduced mass the stretch of a bond to one of its atoms is too low, by up to about half where that atom is much the lighter.", "search": "The learned potential PET-MAD relaxed 112 starts, which were made by docking it at random sites. It then tried 96 changes to the lowest. Another learned potential relaxed 144 more starts. DFT relaxed 4 of the proposed structures.", "known_errors": ["Against 9 binding energies of H, O and small molecules on Ru, Rh and Ir, derived from measurements, the mean absolute error was 0.33 eV (29% of the mean size) in rev-vdW-DF2, 0.49 (43%) in r²SCAN+rVV10, 0.33 (29%) in optB88-vdW and 0.29 (25%) in RPBE. In rev-vdW-DF2, all of them were too strong. RPBE's error is mostly that of NH₃ and two alkanes, which it binds too weakly or not at all. In rev-vdW-DF2, 7 differences between them of over 0.2 eV (0.61 on average) were 25% off, and 100% had the right sign. So rev-vdW-DF2 missed our pass mark (0.2 eV and 25%, with differences under 50% off and 85% right in sign). Trends between faces are barely tested. No measured case had a halogen, a precursor or a large ligand, or was on Mo or a compound.", "In all 26 whole reactions that were checked against tabulated enthalpies (of metal halides, carbonyls and RuO₄), all four methods put the way from the gaseous precursor to the film too far uphill, by a mean 1.6 to 1.9 eV a molecule (47% to 57% of the mean size). Their spread doesn't show this error, and how it's shared among the steps is unknown.", "A random 75 early fragments were searched again, about three times as hard and from another seed. In rev-vdW-DF2 that found a state over 0.1 eV lower (3% of a mean formation energy) in 6 of them, by at most 0.8 eV. The larger ones among them had had about 50 to 65 starts on PET-MAD, where later ones have 112."], "first_starts_that_became_something_else_on_PET-MAD": {"Pt(cod)* + CH3*": 13, "Pt([CH]1[CH2][CH2][CH]2[CH][CH2][CH2][CH]12)* + CH3*": 2, "Pt([CH]1[CH2][CH2][CH]2[CH][CH2][CH2][CH]12)(CH3)*": 2, "Pt([CH]1[CH2][CH2][CH][CH]2[CH2][CH2][CH]12)(CH3)*": 1}, "formation_energy_eV": {"reaction": "Pt(solid) + 9 CH4(g) → Pt(CH3)(cod)* + 10.5 H2(g)", "rev-vdW-DF2": 7.03, "r²SCAN+rVV10": 7.64, "optB88-vdW": 6.95, "RPBE": 9.69, "range": "2.74 eV, 35% of their mean size (0.69 eV without RPBE)", "signs": "agree"}, "in_rev-vdW-DF2": {"bonded": "Pt to 1 Pt and 1 Si; C to 1 Si", "bonds_to_the_slab_Å": {"Pt1–Si(s)": [2.33], "Pt1–Pt(s)": [2.88], "C6–Si(s)": [1.93]}, "own_bonds_Å": {"Pt1–C2": 2.13, "Pt1–C8": 2.1, "C6–C8": 1.53, "C8–C10": 1.53, "C10–C13": 1.55, "Pt1–C16": 2.26, "C13–C16": 1.52, "Pt1–C18": 2.31, "C16–C18": 1.4, "C18–C20": 1.51, "C6–C23": 1.53, "C20–C23": 1.54}, "bader_charge_e": -0.68, "bader_charges_e": {"Pt1": -0.12, "C2": -0.12, "C6": -0.6, "C8": -0.0, "C10": 0.05, "C13": 0.05, "C16": -0.08, "C18": -0.09, "C20": 0.04, "C23": 0.04}, "work_function_eV": {"clean": 5.07, "with_it": 4.11}, "d_band_centre_of_the_bonded_atoms_when_clean_eV": -3.52, "largest_move_of_a_slab_atom_Å": 0.11, "poses_and_their_eV_above_it_on_the_structures_mesh": [["Pt to 1 Pt and 1 Si; C to 1 Si", 0.0], ["Pt to 1 Pt and 1 Si; C to 1 Si", 0.12], ["Pt to 1 Pt and 1 Si; C to 1 Si", 0.24], ["Pt to 2 Pt and 2 Si; C to 1 Si", 0.42]], "structure_Å": "Pt1 0.00 0.00 1.71; C2 0.74 1.71 2.74; H3 0.80 1.48 3.81; H4 1.74 1.88 2.33; H5 0.13 2.61 2.59; C6 -2.82 -0.86 1.88; H7 -3.87 -0.50 2.01; C8 -1.96 0.28 2.42; H9 -2.29 1.23 1.98; C10 -1.86 0.39 3.94; H11 -1.53 1.41 4.18; H12 -2.88 0.29 4.36; C13 -0.89 -0.61 4.61; H14 -0.40 -0.12 5.46; H15 -1.44 -1.47 5.03; C16 0.18 -1.13 3.65; H17 1.22 -0.95 3.94; C18 -0.06 -2.09 2.67; H19 0.82 -2.57 2.23; C20 -1.33 -2.89 2.50; H21 -1.30 -3.72 3.24; H22 -1.28 -3.38 1.52; C23 -2.69 -2.18 2.64; H24 -2.93 -2.01 3.70; H25 -3.46 -2.88 2.27; Pt(s) -0.42 -0.91 -1.00; Si(s) -0.22 1.43 -0.11; Si(s) -2.65 -1.08 -0.03"}, "run_times": ["a search for a fragment's poses with the learned potential PET-MAD (121 atoms): 934 s on 16 vCPUs (AMD EPYC).", "relaxations with a learned potential, and not DFT (121 atoms): 27 s on one shared H100.", "rev-vdW-DF2 relaxation of a slab, 5 runs (96 to 121 atoms): 43 to 608 s each on 16 vCPUs (AMD EPYC, Intel Xeon).", "rev-vdW-DF2 single point on a slab, with a search for lower electronic states, 3 runs (96 to 121 atoms): 36 to 480 s each on 16 vCPUs (AMD EPYC, Intel Xeon).", "r²SCAN+rVV10 single point on a slab, with a search for lower electronic states, 2 runs (96 to 121 atoms): 139 to 289 s each on 16 vCPUs (AMD EPYC).", "optB88-vdW single point on a slab, with a search for lower electronic states, 2 runs (96 to 121 atoms): 39 to 87 s each on 16 vCPUs (AMD EPYC, Intel Xeon).", "RPBE single point on a slab, with a search for lower electronic states, 2 runs (96 to 121 atoms): 25 to 39 s each on 16 vCPUs (AMD EPYC).", "rev-vdW-DF2 force constants of an adsorbate by finite differences in the DFT code, 5 runs (121 atoms): 722 to 1,098 s each on 16 vCPUs (AMD EPYC, Intel Xeon)."]}